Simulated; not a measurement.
{"formula": "ZnCr2O4", "space_group": "Fd-3m", "property": "the phonon spectrum, its stability, and the vibrational entropy and zero-point energy", "method": {"name": "harmonic phonons, starting from the crystal as relaxed in r²SCAN+U (U = 1 eV on Cr)", "program": "dft", "settings": {"functional": "r2SCAN+U"}, "run_in": "r²SCAN+U", "as_run": ["Harmonic phonons with r²SCAN+U, by frozen waves at 4 distinct wavevectors, interpolated by phonopy from a superlattice that is at least 11 Å across. With its moments it has less symmetry than is printed, which can split modes. The LO–TO splitting is from Born charges and ε∞ found by perturbation theory with PBEsol+U, on the crystal as relaxed in that."], "by_quantity": ["standard entropy: r²SCAN+U, harmonic, at 298 K", "heat capacity: r²SCAN+U, harmonic, at constant volume, at 298 K", "highest phonon at Γ without LO–TO splitting: r²SCAN+U, harmonic"], "in_general": "Force constants come from frozen waves, after relaxing the crystal again if the functional is another, and the LO–TO splitting from Born charges. Anharmonicity is left out, so a structure that heat keeps stable can have imaginary modes. Soft modes depend strongly on the cell, and therefore on the functional. Nine in ten simple crystals' entropies lie within 6% of measured ones (76 tests; CRC Handbook; Robie and Hemingway, 1995). The DFT code gives the forces and Born charges. Our own scripts find the force constants and frequencies at the calculated wavevectors. phonopy interpolates between them, and the scripts sum over its modes."}, "structure": {"origin_choice": 2, "cell": {"a": 8.33}, "sites": [["Zn", "8a", 0.125, 0.125, 0.125], ["Cr", "16d", 0.5, 0.5, 0.5], ["O", "32e", 0.2611, 0.2611, 0.2611]], "relaxed_in": "r²SCAN+U (U = 1 eV on Cr)", "starting_structure": "a measured one from the Crystallography Open Database"}, "values": {"has_no_imaginary_phonon_by_r²SCAN+U": true, "lowest_optical_phonon_at_Γ_(negative_if_imaginary)_by_r²SCAN+U_in_cm⁻¹": 178, "highest_phonon_at_Γ_without_the_LO_shift_by_r²SCAN+U_in_cm⁻¹": 687, "lowest_phonon_among_the_waves_that_double_the_cell_(negative_if_imaginary)_by_r²SCAN+U_in_cm⁻¹": 107, "most_imaginary_phonon_(negative_or_0_if_there_is_none)_by_r²SCAN+U_in_cm⁻¹": 0, "top_of_the_phonon_spectrum_by_r²SCAN+U_in_cm⁻¹": 704, "mean_phonon_frequency_by_r²SCAN+U_in_cm⁻¹": 404, "ratio_of_the_lowest_phonon_gap's_upper_edge_to_its_lower_(1_if_there_is_no_gap)_by_r²SCAN+U": 1.02, "zero-point_energy_by_r²SCAN+U_in_meV_per_atom": 75.1, "vibrational_entropy_at_298_K_by_r²SCAN+U_in_J/(K·mol_of_atoms)": 15.2, "harmonic_heat_capacity_at_298_K_by_r²SCAN+U_in_J/(K·mol_of_atoms)": 18.0}, "notes_on_the_results": {"notes": ["Harmonic phonons with r²SCAN+U, by frozen waves at 4 distinct wavevectors, interpolated by phonopy from a superlattice that is at least 11 Å across. With its moments it has less symmetry than is printed, which can split modes. The LO–TO splitting is from Born charges and ε∞ found by perturbation theory with PBEsol+U, on the crystal as relaxed in that.", "Stability: no mode is imaginary at the wavevectors that were calculated, and the interpolation finds none between them, though it can miss a weak instability to a uniform strain.", "At Γ the optical modes are at 178, 182 (×2), 184, 187 (×2), 207, 208 (×2), 305, 315, 350, 371 (×2), 434, 434 (×2), 448, 454, 460, 463, 464 (×2), 485, 489 (×2), 491, 492, 508, 508 (×2), 603, 605 (×2), 606, 609 (×2), 654 and 687 cm⁻¹. That is without the field of a longitudinal wave, with which the highest is 689 cm⁻¹. The whole spectrum's top is 704 cm⁻¹.", "On the zone's boundary, where a wave doubles the cell, the lowest mode at each point is 107 cm⁻¹ at L and 124 cm⁻¹ at X. The softest has 45% of its kinetic energy on Cr, 29% on Zn and 26% on O, and moves the atoms mostly across the wavevector. Cr moves furthest.", "Branches, with each element's share of their kinetic energy: 30 from 0 to 499 cm⁻¹ (44% O, 36% Cr, 20% Zn); 12 from 507 to 704 cm⁻¹ (89% O). The gap between them is 8 cm⁻¹ wide, and the frequency of its upper edge is 1.02 times that of its lower edge.", "The mean frequency is 404 cm⁻¹. By element it is 191 for Zn, 325 for Cr and 496 for O. At 298 K the root-mean-square displacement along one axis is 0.069 Å for Zn, 0.056 Å for Cr and 0.066 Å for O.", "The zero-point energy is 75.1 meV per atom, and the vibrational free energy, with it, is 56 meV per atom at 298 K, −16 at 600 K and −167 at 1000 K. At 298 K the entropy is 15.2 and the heat capacity at constant volume 18.0 J/(K·mol of atoms), which is 72% of 3R. These leave out anharmonicity, thermal expansion and the spins' part.", "Dispersion: every mode's frequency in cm⁻¹ along three lines from Γ, in the reciprocal axes of the conventional cell, up to the wave that doubles the primitive cell. A point with * is interpolated. At ζ = 0 the modes have the field of a long wave along that line. The moments make some equivalent directions unlike. Each line is only one of those, and its indices don't say how it lies beside the spins' layers.", "Along (ζ, 0, 0), ζ = 0: 0 (×3), 182 (×2), 184, 184, 187 (×2), 207, 208 (×2), 305, 315, 355, 371 (×2), 434, 434 (×2), 448, 454, 460, 463, 464 (×2), 489 (×2), 491, 492, 508 (×3), 564, 603, 605 (×2), 609 (×2), 654, 683, 687; ζ = 1/2*: 81, 84, 140, 166, 167, 172, 189, 194, 194, 223, 228, 233, 301, 310, 339, 344, 347, 413, 440, 441, 442, 454, 460, 465, 472, 472, 472, 482, 490, 497, 524, 529, 549, 567, 591, 595, 602, 610, 623, 644, 665, 686; ζ = 1: 124, 136, 151, 152, 174, 179 (×2), 184, 263 (×2), 270, 275 (×2), 281, 286, 300, 356 (×2), 440, 445, 458 (×2), 464 (×2), 467 (×2), 487, 488, 489, 495, 553, 562, 569, 575 (×2), 579, 590, 604, 643 (×2), 656 (×2).", "Along (ζ, ζ, 0), ζ = 0: 0 (×3), 180, 182, 182, 184, 187, 192, 207, 208 (×2), 305, 315, 352, 371, 374, 434, 434 (×2), 448, 454, 460, 463, 464 (×2), 487, 489, 491, 492, 508, 508 (×2), 565, 603, 605 (×2), 607, 609, 654, 686, 687; ζ = 1/2*: 98, 114, 146, 159, 166, 175, 182, 209, 215, 216, 227, 266, 277, 308, 327, 332, 346, 406, 433, 446, 446, 458, 460, 466, 469, 474, 480, 481, 484, 496, 539, 551, 552, 573, 581, 587, 592, 596, 629, 647, 662, 691; ζ = 1: 124, 129, 152, 152, 175, 175, 178, 181, 262, 264, 267, 271, 276, 279, 282, 292, 371, 383, 439, 441, 456, 459, 463, 466, 466, 468, 485, 485, 489, 492, 555, 559, 569, 573, 574, 576, 591, 598, 640, 646, 656, 659.", "Along (ζ, ζ, ζ), ζ = 0: 0 (×3), 179, 182, 182, 184, 187, 193, 207, 208 (×2), 305, 315, 352, 371, 375, 434, 434 (×2), 448, 454, 460, 463, 464 (×2), 486, 489, 491, 492, 507, 508 (×2), 565, 603, 605 (×2), 607, 609, 654, 687, 687; ζ = 1/4*: 61, 65, 130, 163, 164, 176, 185, 189, 200, 209, 229, 229, 301, 309, 339, 354, 360, 430, 434, 439, 442, 456, 459, 464, 470, 472, 478, 479, 486, 489, 526, 528, 529, 567, 594, 597, 602, 602, 620, 647, 674, 699; ζ = 1/2: 107, 107, 135, 136, 164, 184, 188, 193, 195, 255, 268, 269, 274, 277, 298, 341, 356, 417, 432, 444, 445, 459, 460, 466, 470, 471, 478, 478, 491, 493, 545, 546, 553, 562, 588, 588, 589, 591, 630, 642, 666, 704."]}, "run_times": {"this_calculation": ["r²SCAN+U single point (28 atoms, 64 k-points, spin-polarised): 80 s on 4 vCPUs (Intel Xeon).", "r²SCAN+U single point, 50 runs (spin-polarised): from 52 s (28 atoms, 64 k-points) to 16 min (56 atoms, 32 k-points) on 16 vCPUs, summing to 3.1 h.", "PBEsol+U single point, 2 runs (28 atoms, spin-polarised): 34 s (36 k-points) and 80 s (150 k-points) on 4 vCPUs (Intel Xeon).", "PBEsol+U relaxation (28 atoms, 36 k-points, spin-polarised, 4 steps): 97 s on 16 vCPUs (Intel Xeon).", "PBEsol+U single point with band energies, 3 runs (28 atoms, 150 k-points, spin-polarised): from 28 s (bands at 34 k-points) to 99 s (bands at 19 k-points) on 16 vCPUs, summing to 3.2 min.", "PBEsol+U DFPT permittivity and Born charges with their ground state (28 atoms, 64 k-points, spin-polarised): 13 min on 16 vCPUs (Intel Xeon).", "phonopy, phonon spectrum and thermal properties from given force constants (14 atoms): 6 s on 4 vCPUs (AMD EPYC).", "phonopy, phonon dispersion from given force constants (14 atoms): 1 s on 4 vCPUs (AMD EPYC).", "Together these used 54 vCPU-hours."]}}